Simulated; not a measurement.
{"formula": "FeCo5", "space_group": "P-62m", "property": "optical response and colour of a metal", "method": {"name": "r²SCAN", "program": "dft", "known_error": "In our tests on 21 metals, its reflectance near 633 nm missed the measured one by 4 percentage points in the median, but by 19 to 28 in copper, TiN and AuAl₂, and in an earlier test by 38 in VN."}, "notes": ["The spectrum is that of independent particles, without local fields or spin–orbit coupling. The free electrons' damping isn't calculated, but taken as 0.1 eV. The transitions between bands are smeared by 0.1 eV, and their lifetimes, which would smooth peaks and dips, are left out.", "A reflectance is a flat surface's at normal incidence, and the colour is that of its mirror reflection in daylight. They and ε are means over polarisations. The film is free-standing and has that mean ε, and the sunlight is AM1.5G. The sphere is far smaller than the wavelength, and a value for a range is a mean over photon energy. The dip is the lowest clear local minimum from 390 to 750 nm, and its place is only rough.", "These are the figures of the magnetic order that is given, and can change much with that order. The plasma energy and colour can be far off if the moments are false.", "The lowest plasmon is taken as the first energy at which ε₁ rises through zero with an ε₂ under 2, or under 5 if that zero is sharp.", "The remaining notes are on the crystal's structure and ground state.", "r²SCAN puts the magnetic metals Cr, Fe and Co too low in energy beside many of their compounds, so one that has been made can seem unstable, most of all where that element is among its competing phases.", "r²SCAN can give a metal moments that are too large, or that the real one lacks, and can choose the wrong order."], "caution": "The crystal's structure or ground state is in some doubt; see the notes after the results.", "values": {"unscreened_plasma_energy_of_free_electrons_eV": 6.55, "least_unscreened_plasma_energy_over_polarisations_eV": 6.49, "polarisation_of_plasmon_and_onset": "none, as they are those of the mean ε", "lowest_plasmon_eV": null, "interband_onset_eV": null, "reflectance_percent": {"450 nm": 68, "550 nm": 65, "633 nm": 62, "650 nm": 61}, "permittivity_at_633_nm": {"ε1": -1.0, "ε2": 33}, "dip_in_reflectance": {"wavelength_nm": 740, "reflectance_percent": 58}, "interband_ε2": {"0.5 eV": 41, "0.75 eV": 27, "1 eV": 30, "1.25 eV": 25, "1.5 eV": 26, "2 eV": 33, "3 eV": 15, "5 eV": 4.7}, "plasmonic_quality_−ε1/ε2_at_633_nm": 0.03, "colour_CIELAB": {"L*": 84, "a*": -1, "b*": -2, "C*": 3}, "sunlight_absorbed_by_an_opaque_piece_percent": 32, "daylight_through_a_10_nm_film_percent": 13, "width_of_hyperbolic_range_eV": 0.0, "absorption_of_a_small_sphere_in_water_um2_per_um3": {"400 to 700 nm": 10, "700 to 1350 nm": 4.7}, "mean_interband_ε2_from_800_to_2500_nm": 28}, "structure": {"cell": {"a": 4.285, "c": 4.097}, "sites": [["Fe", "1a", 0, 0, 0], ["Co", "2c", "1/3", "2/3", 0], ["Co", "3g", 0.3371, 0, 0.5]], "relaxed_in": "r²SCAN", "starting_structure": "a calculated one from the Alexandria database"}, "ground_state": {"method": "r²SCAN", "program": "dft", "energy_above_hull_meV_per_atom": 131, "magnetic_order": "ferromagnetic"}, "notes_on_the_results": {"notes": ["The free electrons' plasma energy is 6.55 eV (6.5 across c and 6.7 along c). The mean ε₁ first rises through zero at 1.66 eV, but with an ε₂ of 27 that is too damped to count as a plasmon. The mean ε has no plasmon up to 24 eV.", "Up to 8 eV, the mean ε₂ of the transitions between bands has local peaks of 33 at 2.0 eV and 5.9 at 7.4 eV. It is already over 1 at 0.3 eV, the lowest energy that is looked at, so no onset is given.", "The absorption of a small sphere of it in water has no strong, clear peak between 0.5 and 5 eV, but rises to 104 μm² per μm³ by 5 eV. The sphere's plasmon needs ε₁ near −3.5 and a small ε₂.", "From 1.64 eV to 1.96 eV, ε₁ is negative for one polarisation and positive for another, and that is the widest of several such stretches. But to count as hyperbolic it has to be larger in size than ε₂ in both, and no such range is 0.05 eV wide. Within that stretch it comes nearest at 1.68 eV, where ε is 1.6 + 27i across c and −1.7 + 27i along c.", "The remaining notes are on the crystal's structure and ground state.", "Another structure of this formula, one from Alexandria in space group Cmmm, lies 72 meV per atom below the crystal."]}, "run_times": {"this_property": ["r²SCAN single point with independent-particle optics (6 atoms, 12×12×12 k-mesh, 113 bands, k·p interpolation between the k-points, spin-polarised): 4.4 min on 4 vCPUs (AMD EPYC)."]}}